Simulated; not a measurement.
{"formula": "Ag2BiAsS4", "space_group": "Imma", "property": "effective masses", "method": {"name": "r²SCAN without spin–orbit coupling or phonons, as the bare bands' conductivity masses, averaged over each edge's carriers at 300 K", "program": "The DFT code and BoltzTraP2 26.3.1"}, "notes": ["A carrier's mass is the harmonic mean over directions.", "The distance to the next band is the least at one k-point, among the states within 0.1 eV of the edge.", "Spin–orbit coupling on its heavy atoms can change the masses markedly.", "Coordinates of k are in the reciprocal axes of the conventional cell.", "The remaining notes are on the crystal's structure and ground state.", "r²SCAN puts Cu's and Ag's filled d levels too high, so such a compound's gap is typically 0.6 to 1.1 eV too narrow, and can close."], "caution": "Some of these results are doubtful; see the notes after them.", "structure": {"cell": {"a": 7.645, "b": 7.909, "c": 10.963}, "sites": [["Ag", "4a", 0, 0, 0], ["Ag", "4c", 0.25, 0.25, 0.25], ["Bi", "4b", 0, 0, 0.5], ["As", "4d", 0.25, 0.25, 0.75], ["S", "8h", 0, 0.0174, 0.7546], ["S", "8i", 0.2416, 0.25, 0.9922]], "relaxed_in": "r²SCAN", "starting_structure": "a calculated one from the Alexandria database"}, "values": {"electron_mass_mₑ": 0.29, "electron_masses_by_direction_mₑ": {"along b": 0.25, "along c": 0.28, "along a": 0.35}, "electron_density_of_states_mass_mₑ": 0.75, "effective_density_of_conduction_states_at_300_K_per_cm3": 1.6e+19, "conduction_bottom_at": "zone-boundary point k = (0.5, 0, 0.5)", "distance_to_the_next_conduction_band_eV": 0.06, "hole_mass_mₑ": 0.36, "hole_masses_by_direction_mₑ": {"along c": 0.16, "along a": 0.96, "along b": 1.1}, "hole_density_of_states_mass_mₑ": 0.64, "effective_density_of_valence_states_at_300_K_per_cm3": 1.3e+19, "valence_top_at": "zone-boundary point k = (0, 0, 1)", "distance_to_the_next_valence_band_eV": 0.27}, "ground_state": {"method": "r²SCAN", "program": "dft", "energy_above_hull_meV_per_atom": 91, "magnetic_order": "none"}, "notes_on_the_results": {"notes": ["The gap of these bands, 0.20 eV, is well under HSE06's with spin–orbit coupling, 0.57, so a light band's mass is probably too light."], "on_the_method": {"known_error": "These bands' gap is far from HSE06's, which our tests don't cover, and a light band's mass can then be off by a factor of two or more."}}, "run_times": {"this_property": ["r²SCAN single point with band energies, 6 runs (16 atoms, 4×4×4 k-mesh): from 8 s (bands at 38 k-points) to 27 s (bands at 320 k-points) on 16 vCPUs (AMD EPYC), summing to 2.0 min.", "r²SCAN single point with band energies (16 atoms, 4×4×4 k-mesh, bands at 1 k-point): 12 s on 4 vCPUs (AMD EPYC).", "BoltzTraP2, band interpolation and Boltzmann transport (16 atoms, 5 bands, 735 irreducible k-points): 27 s on 4 vCPUs (AMD EPYC).", "Together these used 35 vCPU-minutes."]}}